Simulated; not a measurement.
{"formula": "NbRu3", "space_group": "Pm-3m", "property": "plasma frequency and Fermi velocity", "method": {"name": "r²SCAN", "program": "The DFT code and BoltzTraP2 26.3.1", "known_error": "In our tests on 28 metals, its plasma frequencies missed the measured ones by 13% in the median and were mostly too high, most of all in the magnets Fe and FeSn, at 1.7 and 2.6 times the measured."}, "notes": ["BoltzTraP2 interpolated the bands from 140 irreducible k-points. The sums over the Fermi surface are at 300 K, without spin–orbit coupling. The plasma frequency is Drude's, unscreened. All electrons are taken to have one mean free path λ, which isn't calculated. Correlations that make electrons heavier are left out."], "structure": {"cell": {"a": 3.872}, "sites": [["Nb", "1a", 0, 0, 0], ["Ru", "3c", 0, 0.5, 0.5]], "relaxed_in": "r²SCAN", "starting_structure": "a calculated one from the Materials Project"}, "values": {"plasma_frequency_eV": 7.86, "rms_fermi_velocity_1e5_m_per_s": 5.77, "resistivity_times_mean_free_path_1e-16_ohm_m2": 4.91}, "ground_state": {"method": "r²SCAN", "program": "dft", "energy_above_hull_meV_per_atom": 25, "magnetic_order": "none"}, "run_times": {"this_property": ["r²SCAN single point with band energies, 3 runs (4 atoms, 686 k-points): from 6 s (bands at 60 k-points) to 11 s (bands at 320 k-points) on 4 vCPUs, summing to 25 s.", "BoltzTraP2, band interpolation and Boltzmann transport, 2 runs (4 atoms, 7 bands): 21 s (60 irreducible k-points) and 21 s (140 irreducible k-points) on 4 vCPUs (AMD EPYC).", "Together these used 4.5 vCPU-minutes."]}}